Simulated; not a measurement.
{"formula": "Ba3PtP", "space_group": "P2_1/c", "property": "magnetic ground state among collinear orders", "method": {"name": "r²SCAN+rVV10", "program": "dft", "known_error": "On metals with no moment on V to Ni or in an f shell in our tests, it told rightly whether a magnet has a net moment or is an antiferromagnet in 4 of 7, gave moments to 7 of 18 that have no magnetic order, and made weak magnets' moments several times too large. Its competing phases and elements may have used any of our builds. Put on one zero, their energies agreed within 0.13 meV per atom in nine of ten, but about one magnetic run in fifty ended in another state."}, "notes": ["The moments are spins alone, and a site's is that within a sphere whose radius is about 0.4 of its atom's shortest bond.", "A label such as Ba1 counts that element's sites, in the structure's order.", "The values with spin–orbit coupling rest on a further run, with no atom moved and the spins started along c. All the others leave it out.", "The polarisation is averaged over about 0.1 eV."], "caution": "Some of these results are doubtful; see the notes after them.", "values": {"magnetic_order": "ferromagnetic", "kind_of_order_is_decided_in_this_method": false, "net_moment_μB_per_formula_unit": 0.68, "magnetisation_T": 0.046, "site_moments_μB": {"Ba1": 0.05, "Ba2": 0.05, "Ba3": 0.03}, "spin_polarisation_at_fermi_level_percent": 54, "with_spin_orbit": {"net_spin_moment_μB_per_formula_unit": 0.66}, "without_it_on_the_same_k_points": {"net_spin_moment_μB_per_formula_unit": 0.7}, "list_of_orders": [{"order": "parallel spins", "energy_meV_per_magnetic_atom": 0}, {"order": "no moments", "energy_meV_per_magnetic_atom": 16.3}]}, "structure": {"cell": {"a": 9.388, "b": 8.358, "c": 8.858, "beta": 99.11}, "sites": [["Ba", "4e", 0.0696, 0.0074, 0.2119], ["Ba", "4e", 0.2905, 0.1279, 0.5938], ["Ba", "4e", 0.3707, 0.7017, 0.4849], ["Pt", "4e", 0.0553, 0.679, 0.0155], ["P", "4e", 0.4188, 0.0569, 0.2697]], "relaxed_in": "r²SCAN+rVV10", "starting_structure": "a calculated one from the Alexandria database"}, "ground_state": {"method": "r²SCAN+rVV10", "program": "dft", "energy_above_hull_meV_per_atom": 38}, "notes_on_the_results": {"notes": ["By their coarse meshes of k-points, the list's energies can be several meV off.", "The magnetic order is undecided, since a rougher run with opposed spins, which are slight within the atomic spheres, ended near or below parallel spins and wasn't followed up. The values are for the lowest of the other states. DFT often gives a metal weak moments that the real one lacks, so this one's may not be real.", "No state is clearly lower than this one, of those found from ten collinear starts. The list's distances and energies, per Ba, are from rougher runs with fewer k-points, on the structure relaxed from parallel spins. With the two compared states relaxed and with the full k-points, the best other state lies 14.6 meV per Ba higher. Most of the moment lies outside the spheres of the atoms that count as magnetic, so these energies aren't couplings between those atoms' spins. One rougher run, whose opposed spins are slight within the atomic spheres, ended 1.8 meV per Ba above parallel spins, and isn't counted among the other states. So parallel spins may lead by less or not at all."]}}